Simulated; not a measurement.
{"formula": "Ti4Ru3Ga", "space_group": "P4/mmm", "property": "electric field gradients and quadrupole couplings", "method": {"name": "r²SCAN", "program": "dft", "known_error": "In our tests on 74 crystals, 83 quadrupole couplings of various elements lay typically 10% from the measured ones, and within 25% four times in five, though small ones can be far off."}, "notes": ["The gradients are for atoms at rest. Vzz is the tensor's principal value of largest size. A coupling is the size of eQVzz/h, for the isotope's tabulated quadrupole moment Q (Stone, IAEA, INDC(NDS)-0833, 2021). A site's number counts its element's sites in the structure's order."], "structure": {"cell": {"a": 3.092, "c": 12.266}, "sites": [["Ti", "2g", 0, 0, 0.1229], ["Ti", "2g", 0, 0, 0.3681], ["Ru", "1c", 0.5, 0.5, 0], ["Ru", "2h", 0.5, 0.5, 0.2488], ["Ga", "1d", 0.5, 0.5, 0.5]], "relaxed_in": "r²SCAN", "starting_structure": "a calculated one from the Alexandria database"}, "values": {"sites": {"Ti1": {"Vzz_1e21_V_per_m2": -0.77, "asymmetry": 0.0, "isotope": "49Ti", "quadrupole_coupling_size_MHz": 4.58, "highest_NQR_line_MHz": 0.982}, "Ti2": {"Vzz_1e21_V_per_m2": -0.23, "asymmetry": 0.0, "isotope": "49Ti", "quadrupole_coupling_size_MHz": 1.35, "highest_NQR_line_MHz": 0.29}, "Ru1": {"Vzz_1e21_V_per_m2": 0.3, "asymmetry": 0.0, "isotope": "101Ru", "quadrupole_coupling_size_MHz": 3.32, "highest_NQR_line_MHz": 0.996}, "Ru2": {"Vzz_1e21_V_per_m2": 1.11, "asymmetry": 0.0, "isotope": "101Ru", "quadrupole_coupling_size_MHz": 12.3, "highest_NQR_line_MHz": 3.7}, "Ga": {"Vzz_1e21_V_per_m2": -1.49, "asymmetry": 0.0, "Vzz_axis": "along c", "isotope": "69Ga", "quadrupole_coupling_size_MHz": 6.14, "highest_NQR_line_MHz": 3.07}}}, "ground_state": {"method": "r²SCAN", "program": "dft", "energy_above_hull_meV_per_atom": 46, "magnetic_order": "none"}, "notes_on_the_results": {"notes": ["By Löwdin's projections, Ga's p orbital along the axis of Vzz holds 0.97 electrons, and the two across it 0.85 each on average. These counts move charge from anions to cations, so they compare only between sites with like neighbours, and to about 0.03 electron. In our tests an imbalance of under 0.2 electron followed the gradient poorly.", "At Ti1, Ti2, Ru1 and Ru2, a coarser mesh of k-points may change the gradient by up to a quarter, or by 0.04 × 10²¹ V/m² where it is small."]}, "run_times": {"this_property": ["r²SCAN single point with electric field gradients (8 atoms, 3,380 k-points): 19 s on 16 vCPUs (AMD EPYC).", "r²SCAN single point with electric field gradients (8 atoms, 1,734 k-points): 29 s on 4 vCPUs (AMD EPYC).", "r²SCAN single point (8 atoms, 726 k-points): 18 s on 4 vCPUs (AMD EPYC).", "Together these used 8.2 vCPU-minutes."]}}